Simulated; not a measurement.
{"material": "P6₃/m Nb₃Se₄(10-10) on Fm-3m LaBi(100)", "family": "joints between two conductors", "design": {"substrate": "LaBi", "film": "Nb3Se4", "fit": 1}, "method": "One abrupt interface between two stoichiometric slabs in vacuum, at 0 K, with the film strained to the substrate. Indices are on the axes of each space group's standard setting. Each crystal was relaxed beforehand in r²SCAN+rVV10 in VASP. The learned potential PET-MAD ranked its faces and endings, and with D3 chose the arrangement, and but for magnetic metals and some other magnets set the film's thinning and inner displacements and each slab's far face, which DFT holds as they are. r²SCAN+rVV10 in our DFT code (PAW, 480 eV, dipole correction) relaxed up to 6 Å on each side of the interface, and the same atoms of each slab alone, for up to three pairs of endings. The values are those of the pair with the highest work of separation less the cost of its two cuts, which is the potential's less what the bare slabs gain in DFT.", "check_against_measurements": {"summary": "The works were compared with published values for 30 pairs. The 6 pairs of solid elements, whose values rest on estimated surface energies, were 0.27 J/m² off (root mean square), but the 24 of a metal on a carbide, nitride or boride, mostly measured as liquid drops and then raised by 28% (the median by which the solid metals' calculated surface energies exceed their liquids' measured surface tensions), were 1.3 J/m² too high on average, and their differences hardly beat predicting none (1.15 against 1.26 J/m²). The work functions of 41 faces, nearly all of elements, were 0.31 eV off, and 0.11 eV too low on average. Works between other compounds, and the distance, are unchecked. About a fifth of the library was added after this comparison: most of its magnets, ordered alloys and semimetals, every crystal of over 24 atoms, and those with Pr, Nd or a noble gas.", "properties": {"work of separation": {"bar": "missed, with an error in a change of 1.18 J/m², against a bar of 0.45 and 1.44 for predicting no change", "least_change_taken_as_resolved": "1.45 J/m²"}, "contact potential": {"bar": "missed, with an error in a change of 0.41 eV, against a bar of 0.30 and 0.82 for predicting no change", "least_change_taken_as_resolved": "0.45 eV"}}}, "warnings": ["Nothing tests how far the two crystals would react in time, or whether this interface could be grown. Other faces, endings or oxygen contents can give very different values."], "caution": "Some of these results are doubtful; see the notes after them.", "substrate": {"formula": "LaBi", "space_group": "Fm-3m", "lattice_lengths_A": [6.63, 6.63, 6.63], "face": "(100)", "cells_in_the_ending": 1, "outer_planes_before_relaxing": "LaBi, LaBi at 3.3 Å", "on_the_relaxed_bare_face": "each element's outermost atom lies at a depth of 0.0 Å for Bi and 0.2 Å for La", "bare_work_function_eV": 3.84}, "film": {"formula": "Nb3Se4", "space_group": "P6_3/m", "lattice_lengths_A": [10.063, 10.063, 3.47], "face": "(10-10)", "cells_in_the_ending": 1, "outer_planes_before_relaxing": "Nb, Se at 0.4 Å, Se at 1.5 Å, Nb at 1.9 Å", "on_the_relaxed_bare_face": "each element's outermost atom lies at a depth of 0.0 Å for Nb and 0.1 Å for Se", "note": "The lattice lengths are the unstrained crystal's, and the bare levels the strained film's.", "bare_work_function_eV": 3.51}, "fit": "2 cells of Nb₃Se₄(10-10) on 3 of LaBi(100), with [0001] along [001], in 65.9 Å² and 80 atoms; the film is strained by −1.2% and −4.5% in the plane and +2.5% along its normal", "values": {"work_of_separation_J_per_m2": 1.14, "shortest_distance_across_A": 3.11, "contact_potential_eV": -0.33}, "standard_errors": {}, "definitions": {"work_of_separation_J_per_m2": "The energy to part the interface into two relaxed slabs, with the film still strained.", "shortest_distance_across_A": "The shortest distance between an atom of the substrate and one of the film.", "contact_potential_eV": "The film's work function less the substrate's, on the bare faces that join."}, "search": ["the learned potential PET-MAD, with D3's dispersion, relaxed 32 placings of 2 pairs of endings, and has a work of separation of 1.33 J/m² for this one", "LaBi ends, before relaxing and in one cell of its face, in LaBi, LaBi at 3.3 Å", "Nb₃Se₄ ends, before relaxing and in one cell of its face, in Nb, Se at 0.4 Å, Se at 1.5 Å, Nb at 1.9 Å"], "other_endings": ["in the same DFT with Nb₃Se₄ ending in Se, Se₂ at 0.5 Å, Nb at 0.9 Å, Nb₂ at 1.9 Å, which ranks 0.49 J/m² behind: contact potential +1.06 eV and work of separation 0.64 J/m², with a bare work function of 4.90 eV for Nb₃Se₄ and Se–La nearest across (its joined cell's furthest atom, of Bi, moved 0.24 Å)"], "bonding": "shortest distance across 3.11 Å (Nb–Bi, the film's atom first); contacts within 1.17 times their covalent radii and 0.7 Å of both atoms' shortest: Nb–Bi 6.1 per nm² at 3.11–3.15 Å, Se–La 7.6 per nm² at 3.24–3.78 Å, Nb–La 6.1 per nm² at 3.29–3.49 Å", "structure": {"cell_A": [[4.688, 4.688, 0.0], [-9.376, 4.688, 0.0], [0.0, 0.0, 43.2]], "symbols": "La Bi La Bi La Bi La Bi La Bi La Bi La Bi La Bi La Bi La Bi La Bi La Bi Se Se Se Nb Nb Nb Nb Se Se Se Nb Se Se Nb Se Se Se Nb Nb Nb Nb Se Se Se Nb Se Se Nb Se Se Se Nb Nb Nb Nb Se Se Se Nb Se Se Nb Se Se Se Nb Nb Nb Nb Se Se Se Nb Se Se Nb", "substrate_atoms": 24, "positions_from_the_learned_potential_A": [[-2.35, 7.05, 7.55], [-0.0, 4.7, 7.41], [-4.69, 4.7, 10.7], [-2.35, 7.04, 10.76], [-2.34, 7.04, 14.06], [-4.7, 4.7, 14.25], [-4.8, 4.8, 17.68], [-2.25, 6.94, 17.31], [2.34, 2.36, 7.55], [-4.69, 4.7, 7.41], [-0.0, 0.01, 10.7], [2.34, 2.35, 10.76], [2.35, 2.35, 13.96], [-0.01, 0.01, 14.02], [-4.49, 9.18, 17.28], [2.17, 2.52, 17.19], [-2.35, 2.36, 7.55], [-0.0, 0.02, 7.41], [-0.0, 4.7, 10.7], [-2.35, 2.35, 10.76], [-2.34, 2.35, 14.06], [0.0, 4.69, 14.02], [-0.05, 4.76, 17.23], [-2.25, 2.26, 17.59], [0.79, 6.28, 35.79], [1.78, 2.94, 35.5], [-4.95, 4.99, 35.21], [-5.1, 7.49, 34.67], [-0.83, 5.54, 33.95], [1.99, 5.08, 33.83], [-5.52, 5.55, 32.67], [-5.72, 8.1, 32.28], [-2.91, 5.28, 32.32], [0.37, 4.36, 31.97], [-1.22, 5.95, 30.32], [-5.4, 5.41, 29.93], [0.85, 6.22, 28.82], [-3.33, 5.68, 28.44], [-4.96, 7.31, 26.88], [-1.7, 6.41, 26.42], [1.08, 3.63, 26.32], [0.91, 6.14, 25.97], [-6.59, 6.59, 25.02], [-3.83, 6.18, 24.81], [0.4, 4.3, 23.88], [0.23, 6.82, 23.52], [3.01, 4.04, 23.41], [-5.45, 5.46, 22.95], [2.29, 2.41, 21.43], [0.44, 4.26, 20.96], [-5.02, 7.34, 19.89], [2.54, 4.5, 19.56], [-1.56, 3.93, 35.79], [-0.57, 0.6, 35.5], [-2.61, 7.33, 35.21], [-7.45, 5.14, 34.67], [-3.17, 3.2, 33.95], [-0.36, 2.73, 33.83], [-3.18, 7.9, 32.67], [-8.07, 5.75, 32.28], [-5.25, 2.94, 32.32], [-1.98, 2.01, 31.97], [-3.56, 3.6, 30.32], [-3.06, 7.75, 29.93], [-1.49, 3.87, 28.82], [-5.67, 3.34, 28.44], [-7.31, 4.97, 26.88], [-4.04, 4.06, 26.42], [-1.26, 1.28, 26.32], [-1.43, 3.8, 25.97], [-4.25, 8.94, 25.02], [-6.17, 3.84, 24.81], [-1.94, 1.95, 23.89], [-2.11, 4.47, 23.52], [0.66, 1.69, 23.41], [-3.1, 7.8, 22.96], [-0.02, 0.03, 21.39], [-1.85, 1.87, 21.09], [-7.33, 5.03, 19.89], [0.2, 2.15, 19.56]], "relaxed_positions_A": [[-2.35, 7.05, 7.55], [-0.0, 4.7, 7.41], [-4.69, 4.7, 10.7], [-2.35, 7.04, 10.76], [-2.34, 7.03, 14.05], [-4.69, 4.7, 14.18], [-4.77, 4.78, 17.62], [-2.24, 6.94, 17.32], [2.34, 2.36, 7.55], [-4.69, 4.7, 7.41], [-0.0, 0.01, 10.7], [2.34, 2.35, 10.76], [2.35, 2.35, 13.99], [-0.0, 0.01, 14.01], [-4.5, 9.19, 17.29], [2.17, 2.53, 17.21], [-2.35, 2.36, 7.55], [-0.0, 0.02, 7.41], [-0.0, 4.7, 10.7], [-2.35, 2.35, 10.76], [-2.34, 2.35, 14.07], [0.0, 4.7, 13.99], [-0.05, 4.75, 17.24], [-2.26, 2.27, 17.61], [0.79, 6.27, 35.8], [1.78, 2.94, 35.52], [-4.95, 4.98, 35.23], [-5.1, 7.48, 34.69], [-0.82, 5.54, 33.97], [1.99, 5.07, 33.85], [-5.52, 5.55, 32.69], [-5.72, 8.09, 32.3], [-2.9, 5.28, 32.33], [0.37, 4.35, 31.98], [-1.21, 5.94, 30.34], [-5.4, 5.4, 29.95], [0.86, 6.21, 28.84], [-3.32, 5.67, 28.46], [-4.96, 7.3, 26.9], [-1.69, 6.4, 26.44], [1.09, 3.62, 26.34], [0.92, 6.14, 25.99], [-6.58, 6.59, 25.04], [-3.81, 6.17, 24.84], [0.41, 4.29, 23.9], [0.23, 6.82, 23.55], [3.01, 4.03, 23.42], [-5.46, 5.47, 22.98], [2.28, 2.42, 21.41], [0.42, 4.28, 20.96], [-5.01, 7.33, 19.89], [2.52, 4.5, 19.58], [-1.55, 3.92, 35.8], [-0.56, 0.59, 35.52], [-2.6, 7.33, 35.23], [-7.44, 5.14, 34.69], [-3.16, 3.19, 33.97], [-0.35, 2.73, 33.85], [-3.17, 7.89, 32.69], [-8.06, 5.75, 32.3], [-5.24, 2.93, 32.33], [-1.97, 2.0, 31.98], [-3.56, 3.59, 30.34], [-3.05, 7.75, 29.95], [-1.48, 3.87, 28.84], [-5.67, 3.33, 28.46], [-7.3, 4.96, 26.9], [-4.03, 4.05, 26.44], [-1.26, 1.28, 26.34], [-1.43, 3.79, 25.99], [-4.24, 8.93, 25.04], [-6.16, 3.82, 24.83], [-1.93, 1.94, 23.91], [-2.11, 4.47, 23.55], [0.66, 1.68, 23.42], [-3.11, 7.81, 22.98], [-0.03, 0.04, 21.36], [-1.86, 1.87, 21.1], [-7.32, 5.02, 19.89], [0.19, 2.17, 19.58]], "largest_force_eV_per_A": 0.075}, "notes_on_the_results": {"warnings": ["LaBi has few states at its Fermi level, which its faces, strain or doping can therefore move, and it's calculated without spin–orbit coupling."]}, "run_times": ["structure search with the learned potential PET-MAD and D3 (80 atoms): 144 s on 16 vCPUs (AMD EPYC).", "r²SCAN+rVV10 relaxation of a slab in our DFT code, 5 runs (24 to 80 atoms): 21 to 324 s each on 16 vCPUs (AMD EPYC, Intel Xeon).", "r²SCAN+rVV10 single point of a slab in our DFT code, 2 runs (80 atoms): 442 to 589 s each on 60 vCPUs (Intel Xeon).", "r²SCAN+rVV10 single point of a slab in our DFT code, 3 runs (24 to 56 atoms): 30 to 265 s each on 16 vCPUs (AMD EPYC, Intel Xeon)."]}